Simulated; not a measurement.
{"formula": "HfFe4P12", "space_group": "Im-3", "property": "Mössbauer parameters", "of": {"nucleus": "57Fe"}, "method": {"name": "r²SCAN", "program": "dft", "known_error": "In our tests its isomer shifts missed 37 measured ones by 0.07 mm/s on average, and its splittings were typically a quarter off, but far more in FeSi, FeP and FeSe and where d orbitals are nearly degenerate."}, "notes": ["The parameters are for atoms at rest. Velocities are for the γ ray of 14.41 keV. The splitting has the sign of eQVzz, for the excited level's tabulated quadrupole moment Q of +160 mb (Stone, IAEA, INDC(NDS)-0833, 2021).", "The isomer shift is against α-iron, at room temperature, from the density at the nucleus by a straight line that is fitted to the measured shifts of 37 sites.", "Spin–orbit coupling is left out, which can move the gradients at and beside Hf. In our tests it moved some heavy elements' by next to nothing, and Bi's in Bi₂Se₃ by over half.", "The remaining notes are on the crystal's structure and ground state.", "r²SCAN puts the magnetic metals Cr, Fe and Co too low in energy beside many of their compounds, so one that has been made can seem unstable, most of all where that element is among its competing phases."], "structure": {"cell": {"a": 7.712}, "sites": [["Hf", "2a", 0, 0, 0], ["Fe", "8c", 0.25, 0.25, 0.25], ["P", "24g", 0, 0.1483, 0.3476]], "relaxed_in": "r²SCAN", "starting_structure": "a calculated one from the Alexandria database"}, "values": {"sites": {"Fe": {"isomer_shift_mm_per_s": -0.06, "quadrupole_splitting_mm_per_s": 0.75, "Vzz_1e21_V_per_m2": 4.48, "asymmetry": 0, "Vzz_axis": "along ⟨111⟩"}}}, "ground_state": {"method": "r²SCAN", "program": "dft", "energy_above_hull_meV_per_atom": 86, "magnetic_order": "none"}, "notes_on_the_results": {"notes": ["By Löwdin's projections, Fe's d orbitals hold 7.12 electrons, and dxy + dx²−y² − (dxz + dyz)/2 − dz² is +0.05, with z along the axis of Vzz. These counts move charge from anions to cations, so they compare only between sites with like neighbours, and to about 0.03 electron. A positive imbalance makes Vzz more positive, but uneven p orbitals, which aren't counted, often outweigh it."]}, "run_times": {"this_property": ["r²SCAN single point with electric field gradients (17 atoms, 864 k-points): 10 s on 16 vCPUs (Intel Xeon).", "r²SCAN single point with electric field gradients (17 atoms, 8×8×8 k-mesh): 24 s on 4 vCPUs (Intel Xeon).", "r²SCAN single point (17 atoms, 8×8×8 k-mesh): 35 s on 4 vCPUs (Intel Xeon).", "Together these used 6.6 vCPU-minutes."]}}